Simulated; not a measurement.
{"formula": "LiNiCr4Se8", "space_group": "F-43m", "property": "electric field gradients and quadrupole couplings", "method": {"name": "r²SCAN", "program": "dft", "known_error": "In our tests on 74 crystals, none a known magnet or with a U, 83 quadrupole couplings lay typically 10% from the measured ones, but small ones can be far off, and in four salts with nearly degenerate d orbitals Fe's Mössbauer splittings were mostly 1.6 to 3 times too large."}, "notes": ["The gradients are for atoms at rest. Vzz is the tensor's principal value of largest size. A coupling is the size of eQVzz/h, for the isotope's tabulated quadrupole moment Q (Stone, IAEA, INDC(NDS)-0833, 2021). A site's number counts its element's sites in the structure's order.", "The gradients are those of the magnetic state, whose order, uneven filling of the orbitals or slight distortion can give a site a gradient or an asymmetry that the structure's symmetry forbids. Where it makes a site's atoms differ, the largest is given. An NQR line leaves out the hyperfine field of that order, which would split it.", "The remaining notes are on the crystal's structure and ground state.", "Without a U, r²SCAN can turn an insulating sulfide or selenide with moments into a metal, as r²SCAN did GaV₄S₈ in our tests, though most such metals had no gap in HSE06 either.", "r²SCAN can give a metal moments that are too large, or that the real one lacks, and can choose the wrong order."], "caution": "Some of these results are doubtful; see the notes after them.", "structure": {"cell": {"a": 10.435}, "sites": [["Li", "4a", 0, 0, 0], ["Ni", "4c", 0.25, 0.25, 0.25], ["Cr", "16e", 0.6271, 0.6271, 0.6271], ["Se", "16e", 0.3813, 0.3813, 0.3813], ["Se", "16e", 0.8652, 0.8652, 0.8652]], "relaxed_in": "r²SCAN", "starting_structure": "a calculated one, made by putting other elements into a structure from the Materials Project or the Crystallography Open Database and relaxing it with the learned potential PET-OMat"}, "values": {"sites": {"Li": {"Vzz_1e21_V_per_m2": 0.0}, "Ni": {"Vzz_1e21_V_per_m2": 0.0}, "Cr": {"Vzz_1e21_V_per_m2": -0.23, "asymmetry": 0.0, "Vzz_axis": "along ⟨111⟩", "isotope": "53Cr", "quadrupole_coupling_size_MHz": 0.817, "highest_NQR_line_MHz": 0.409}, "Se1": {"Vzz_1e21_V_per_m2": 7.19, "asymmetry": 0.0}, "Se2": {"Vzz_1e21_V_per_m2": -6.0, "asymmetry": 0.0}}}, "ground_state": {"method": "r²SCAN", "program": "dft", "energy_above_hull_meV_per_atom": 23, "magnetic_order": "ferrimagnetic"}, "notes_on_the_results": {"notes": ["Among the atoms of Cr, Vzz lies along 4 different directions.", "By Löwdin's projections, Cr's d orbitals hold 4.75 electrons, and dxy + dx²−y² − (dxz + dyz)/2 − dz² is −0.02, with z along the axis of Vzz. These counts move charge from anions to cations, so they compare only between sites with like neighbours, and to about 0.03 electron. A positive imbalance makes Vzz more positive, but uneven p orbitals, which aren't counted, often outweigh it.", "At Se1 and Se2, a coarser mesh of k-points may change the gradient by up to a quarter, or by 0.04 × 10²¹ V/m² where it is small."]}, "run_times": {"this_property": ["r²SCAN single point with electric field gradients (14 atoms, 9×9×9 k-mesh, spin-polarised): 25 s on 16 vCPUs (AMD EPYC).", "r²SCAN single point with electric field gradients (14 atoms, 7×7×7 k-mesh, spin-polarised): 2.5 min on 4 vCPUs (Intel Xeon).", "r²SCAN single point (14 atoms, 7×7×7 k-mesh, spin-polarised): 3.2 min on 4 vCPUs (Intel Xeon).", "Together these used 29 vCPU-minutes."]}}